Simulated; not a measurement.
{"formula": "HfVB4", "space_group": "Immm", "property": "electric field gradients and quadrupole couplings", "method": {"name": "r²SCAN", "program": "dft", "known_error": "In our tests on 74 crystals, none a known magnet or with a U, 83 quadrupole couplings lay typically 10% from the measured ones, but small ones can be far off, and in four salts with nearly degenerate d orbitals Fe's Mössbauer splittings were mostly 1.6 to 3 times too large."}, "notes": ["The gradients are for atoms at rest. Vzz is the tensor's principal value of largest size. A coupling is the size of eQVzz/h, for the isotope's tabulated quadrupole moment Q (Stone, IAEA, INDC(NDS)-0833, 2021).", "Spin–orbit coupling is left out, which can move the gradients at and beside Hf. In our tests it moved some heavy elements' by next to nothing, and Bi's in Bi₂Se₃ by over half.", "The gradients are those of the magnetic state, whose order, uneven filling of the orbitals or slight distortion can give a site a gradient or an asymmetry that the structure's symmetry forbids. Where it makes a site's atoms differ, the largest is given. An NQR line leaves out the hyperfine field of that order, which would split it.", "The remaining notes are on the crystal's structure and ground state.", "r²SCAN can give a metal moments that are too large, or that the real one lacks, and can choose the wrong order."], "caution": "Some of these results are doubtful; see the notes after them.", "values": {"sites": {"Hf": {"Vzz_1e21_V_per_m2": 6.78, "asymmetry": 0.15, "isotope": "177Hf", "quadrupole_coupling_size_MHz": 553, "highest_NQR_line_MHz": 118}, "V": {"Vzz_1e21_V_per_m2": -2.11, "asymmetry": 0.71, "isotope": "51V", "quadrupole_coupling_size_MHz": 2.66, "highest_NQR_line_MHz": 0.54}, "B": {"Vzz_1e21_V_per_m2": 0.46, "asymmetry": 0.64, "Vzz_axis": "at 62° to its shortest bond (to B)", "isotope": "11B", "quadrupole_coupling_size_MHz": 0.456, "highest_NQR_line_MHz": 0.243}}}, "structure": {"cell": {"a": 3.069, "b": 5.288, "c": 6.627}, "sites": [["Hf", "2a", 0, 0, 0], ["V", "2c", 0.5, 0.5, 0], ["B", "8l", 0, 0.334, 0.2478]], "relaxed_in": "r²SCAN", "starting_structure": "a calculated one from the Open Quantum Materials Database"}, "ground_state": {"method": "r²SCAN", "program": "dft", "energy_above_hull_meV_per_atom": 77, "magnetic_order": "ferromagnetic"}, "notes_on_the_results": {"notes": ["By Löwdin's projections, B's p orbital along the axis of Vzz holds 0.89 electrons, and the two across it 0.88 each on average. These counts move charge from anions to cations, so they compare only between sites with like neighbours, and to about 0.03 electron. In our tests an imbalance of under 0.2 electron followed the gradient poorly.", "At Hf and V, a coarser mesh of k-points may change the gradient by up to a quarter, or by 0.04 × 10²¹ V/m² where it is small.", "The remaining notes are on the crystal's structure and ground state.", "Another structure of this formula, one built by analogy with a form of HfTaB₄, in space group P6/mmm, lies 36 meV per atom below the crystal."]}, "run_times": {"this_property": ["r²SCAN single point with electric field gradients, 2 runs (6 atoms, spin-polarised): 26 s (3,600 k-points) and 97 s (7,776 k-points) on 16 vCPUs (Intel Xeon).", "r²SCAN single point (6 atoms, 2,048 k-points, spin-polarised): 23 s on 16 vCPUs (Intel Xeon).", "Together these used 39 vCPU-minutes."]}}